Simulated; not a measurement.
{"formula": "W2Fe3Ir4", "space_group": "C2/m", "property": "electric field gradients and quadrupole couplings", "method": {"name": "r²SCAN", "program": "dft", "known_error": "These runs use the DFT code's usual PAW data, as the ground state did."}, "notes": ["The gradients are for atoms at rest. Vzz is the tensor's principal value of largest size. A coupling is the size of eQVzz/h, for the isotope's tabulated quadrupole moment Q (Stone, IAEA, INDC(NDS)-0833, 2021). A site's number counts its element's sites in the structure's order.", "Spin–orbit coupling is left out, which can move the gradients at and beside W and Ir. In our tests it moved some heavy elements' by next to nothing, and Bi's in Bi₂Se₃ by over half.", "We haven't compared a gradient at W with measurement, so the known error doesn't cover it.", "The gradients are those of the magnetic state, whose order, uneven filling of the orbitals or slight distortion can give a site a gradient or an asymmetry that the structure's symmetry forbids. Where it makes a site's atoms differ, the largest is given. An NQR line leaves out the hyperfine field of that order, which would split it.", "The remaining notes are on the crystal's structure and ground state.", "r²SCAN puts the magnetic metals Cr, Fe and Co too low in energy beside many of their compounds, so one that has been made can seem unstable, most of all where that element is among its competing phases.", "r²SCAN can give a metal moments that are too large, or that the real one lacks, and can choose the wrong order."], "caution": "Some of these results are doubtful; see the notes after them.", "structure": {"cell": {"a": 8.526, "b": 3.799, "c": 8.066, "beta": 107.17}, "sites": [["W", "4i", 0.3334, 0, 0.7796], ["Fe", "2a", 0, 0, 0], ["Fe", "4i", 0.3349, 0, 0.4438], ["Ir", "4i", 0.0045, 0, 0.3375], ["Ir", "4i", 0.3354, 0, 0.1117]], "relaxed_in": "r²SCAN", "starting_structure": "a calculated one from the Alexandria database"}, "values": {"sites": {"W": {"Vzz_1e21_V_per_m2": 4.61, "asymmetry": 0.89}, "Fe1": {"Vzz_1e21_V_per_m2": 3.04, "asymmetry": 0.0}, "Fe2": {"Vzz_1e21_V_per_m2": 0.86, "asymmetry": 0.42}, "Ir1": {"Vzz_1e21_V_per_m2": -4.37, "asymmetry": 0.59, "Vzz_axis": "along its bonds to Fe and W", "isotope": "191Ir", "quadrupole_coupling_size_MHz": 86.3, "highest_NQR_line_MHz": 45.6}, "Ir2": {"Vzz_1e21_V_per_m2": -3.27, "asymmetry": 0.29, "Vzz_axis": "at 52° to its shortest bond (to W)", "isotope": "191Ir", "quadrupole_coupling_size_MHz": 64.5, "highest_NQR_line_MHz": 32.7}}}, "ground_state": {"method": "r²SCAN", "program": "dft", "energy_above_hull_meV_per_atom": 102, "magnetic_order": "ferromagnetic"}, "notes_on_the_results": {"notes": ["By Löwdin's projections in the DFT code, Ir1's d orbitals hold 7.98 electrons, and dxy + dx²−y² − (dxz + dyz)/2 − dz² is −0.08, with z along the axis of Vzz; Ir2's d orbitals hold 7.94 electrons, and dxy + dx²−y² − (dxz + dyz)/2 − dz² is +0.01, with z along the axis of Vzz. These counts move charge from anions to cations, so they compare only between sites with like neighbours, and to about 0.03 electron. A positive imbalance makes Vzz more positive, but uneven p orbitals, which aren't counted, often outweigh it.", "The gradient at Ir1 and Ir2 is less sure than the known error says.", "At W, Fe1 and Fe2, a coarser mesh of k-points may change the gradient by up to a quarter, or by 0.04 × 10²¹ V/m² where it is small.", "Where the asymmetry is near 1, Vzz's sign and axis say little."]}, "run_times": {"this_property": ["r²SCAN single point with electric field gradients (9 atoms, 3,456 k-points, spin-polarised): 2.9 min on 16 vCPUs (Intel Xeon).", "r²SCAN single point with electric field gradients on a coarser k-mesh as a check (9 atoms, 1,600 k-points, spin-polarised): 1.9 min on 16 vCPUs (Intel Xeon).", "r²SCAN single point (9 atoms, 784 k-points, spin-polarised): 53 s on 16 vCPUs (AMD EPYC).", "Together these used 90 vCPU-minutes."]}}